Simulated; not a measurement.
{"formula": "C18H20Cd2N10O12", "space_group": "P-1", "property": "band gap", "method": {"name": "HSE06, without phonons or spin–orbit coupling, but for the values that name the coupling", "program": "dft", "known_error": "In our tests on crystals other than halides to which it gave 4 to 6 eV, HSE06 missed 14 measured band gaps by 0.4 eV on average, nearly always too narrow, and 28 edges of absorption by as much, either way."}, "notes": ["HSE06's band edges were sought on its k-mesh, at points where the ground state's bands lie at or near their edges, and where its own levels pointed to a narrower gap. So a place that symmetry doesn't fix is usually taken from those bands, and is only rough.", "Coordinates of k are in the reciprocal axes of the conventional cell."], "caution": "The crystal's structure or ground state is in some doubt; see the notes after the results.", "structure": {"cell": {"a": 6.894, "b": 8.37, "c": 10.629, "alpha": 81.96, "beta": 86.19, "gamma": 73.56}, "sites": [["Cd", "1a", 0, 0, 0], ["Cd", "1b", 0, 0, 0.5], ["C", "2i", 0.0849, 0.3119, 0.1332], ["C", "2i", 0.1994, 0.3122, 0.4489], ["C", "2i", 0.2807, 0.9155, 0.7603], ["C", "2i", 0.2915, 0.2417, 0.9806], ["C", "2i", 0.3445, 0.3933, 0.402], ["C", "2i", 0.3837, 0.0749, 0.3635], ["C", "2i", 0.4078, 0.8926, 0.3501], ["C", "2i", 0.4255, 0.4935, 0.9523], ["C", "2i", 0.472, 0.8425, 0.6844], ["O", "2i", 0.117, 0.959, 0.7031], ["O", "2i", 0.1566, 0.7709, 0.1506], ["O", "2i", 0.2034, 0.5057, 0.6695], ["O", "2i", 0.2693, 0.8279, 0.3971], ["O", "2i", 0.2975, 0.9099, 0.8777], ["O", "2i", 0.4339, 0.1797, 0.7054], ["N", "2i", 0.1548, 0.1894, 0.057], ["N", "2i", 0.1701, 0.4358, 0.108], ["N", "2i", 0.2212, 0.1554, 0.4288], ["N", "2i", 0.3013, 0.3885, 0.0102], ["N", "2i", 0.4938, 0.6842, 0.6635], ["H", "2i", 0.0285, 0.688, 0.7921], ["H", "2i", 0.0678, 0.3721, 0.5035], ["H", "2i", 0.1534, 0.7931, 0.2381], ["H", "2i", 0.1359, 0.6598, 0.1513], ["H", "2i", 0.2892, 0.3902, 0.6843], ["H", "2i", 0.298, 0.5735, 0.6699], ["H", "2i", 0.331, 0.5213, 0.4186], ["H", "2i", 0.3282, 0.618, 0.9203], ["H", "2i", 0.3794, 0.1794, 0.9045], ["H", "2i", 0.495, 0.5641, 0.129]], "relaxed_in": "r²SCAN+rVV10", "starting_structure": "a measured one from the Crystallography Open Database"}, "values": {"band_gap_eV": 4.13, "gap_type": "indirect, but nearly direct", "valence_top_at": "near k = (−0.4, 0.4, 0.35)", "conduction_bottom_at": "zone-boundary point k = (0.5, 0, 0.5)", "least_direct_gap_eV": 4.16, "least_direct_gap_at": "zone-boundary point k = (0.5, 0.5, 0)", "band_gap_with_spin_orbit_eV": 4.13}, "ground_state": {"method": "r²SCAN+rVV10", "program": "dft", "energy_above_hull_meV_per_atom": 197, "band_gap_eV": 2.91, "magnetic_order": "none"}, "notes_on_the_results": {"notes": ["Spin–orbit coupling doesn't change the gap in r²SCAN on this structure, and so is taken not to change HSE06's.", "The remaining notes are on the crystal's structure and ground state.", "Its volume ends 5% smaller than in the measured structure from which it began."]}, "run_times": {"this_property": ["HSE06 single point with band energies (62 atoms, 18 k-points, bands at 9 k-points): 45 s on 32 vCPUs (AMD EPYC).", "r²SCAN single point, 2 runs (62 atoms): 9 s (18 k-points) and 24 s (72 k-points) on 16 vCPUs (AMD EPYC).", "r²SCAN single point with band energies, 3 runs (62 atoms, 18 k-points): from 16 s (bands at 15 k-points) to 23 s (bands at 47 k-points) on 16 vCPUs (AMD EPYC), summing to 59 s.", "r²SCAN+SOC single point with band energies (62 atoms, 18 k-points, with a search for the band edges over many further k-points): 59 s on 16 vCPUs (AMD EPYC).", "Together these used 64 vCPU-minutes.", "Of these, the runs added for a study of the band edges with spin–orbit coupling (methods run: r²SCAN, r²SCAN+SOC) used 40 vCPU-minutes.", "A calculation may also rest on runs that weren't added for it."]}}